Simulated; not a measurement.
{"formula": "C4H7AsO2S2", "space_group": "Fdd2", "property": "Bader charges", "method": {"name": "r²SCAN+rVV10, with Bader's analysis of the density", "program": "our DFT code", "known_error": "In our tests on over 100 crystals, our DFT code's and VASP's mean charges of an element differed by 0.01 e in the median, and by about 0.3 e at most, in perchlorates, where our DFT code's match a calculation with all the electrons."}, "notes": ["Sites are numbered by element in the order of the structure's list, and are given only where an element's atoms differ by 0.05 e or more.", "A Bader charge is not an oxidation state: in a salt it's usually smaller, and in an alloy it also counts how the atoms share the space.", "Our own script averages the atoms' charges, and gives any maximum of the density on a bond between two like atoms of a non-metal or metalloid to those atoms.", "The remaining notes are on the crystal's structure and ground state.", "In a crystal of molecules, the gap in r²SCAN+rVV10 was typically 35 to 45% narrower than by G₀W₀ in our tests."], "values": {"mean_charges_e": {"C": 0.21, "H": 0.14, "As": 1.18, "O": -1.16, "S": -0.34}, "charges_of_unlike_sites_e": {"C1": -0.1, "C2": -0.1, "C3": 0.5, "C4": 0.54, "H1": 0.61, "H2": 0.04, "H3": 0.08, "H4": 0.06, "H5": 0.09, "H6": 0.06, "H7": 0.04}, "mean_basin_volumes_Å3": {"C": 7.4, "H": 5.3, "As": 18.9, "O": 14.1, "S": 26.4}}, "structure": {"cell": {"a": 12.584, "b": 32.722, "c": 6.479}, "sites": [["C", "16b", 0.0008, 0.0594, 0], ["C", "16b", 0.0178, 0.2769, 0.3333], ["C", "16b", 0.081, 0.0794, 0.1445], ["C", "16b", 0.085, 0.3007, 0.4872], ["H", "16b", 0.0232, 0.1578, 0.0528], ["H", "16b", 0.0212, 0.471, 0.5547], ["H", "16b", 0.038, 0.2427, 0.9159], ["H", "16b", 0.0373, 0.0923, 0.2756], ["H", "16b", 0.0709, 0.4221, 0.4911], ["H", "16b", 0.0676, 0.2573, 0.237], ["H", "16b", 0.1284, 0.2781, 0.5797], ["As", "16b", 0.0642, 0.3509, 0.0401], ["O", "16b", 0.0205, 0.3226, 0.6286], ["O", "16b", 0.1219, 0.3635, 0.2913], ["S", "16b", 0.054, 0.0548, 0.7384], ["S", "16b", 0.0641, 0.191, 0.6676]], "relaxed_in": "r²SCAN+rVV10", "starting_structure": "a measured one from the Crystallography Open Database"}, "ground_state": {"method": "r²SCAN+rVV10", "program": "our DFT code", "energy_above_hull_meV_per_atom": 159, "magnetic_order": "none"}, "run_times": {"this_property": ["Our DFT code, r²SCAN+rVV10 single point with Bader charges (64 atoms, 72 k-points): 86 s on 16 vCPUs (Intel Xeon)."]}}